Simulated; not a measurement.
{"formula": "Ba2MnSi2O7", "space_group": "P-42_1m", "property": "electric field gradients and quadrupole couplings", "method": {"name": "r²SCAN+U (U = 1.7 eV on Mn)", "program": "dft", "known_error": "In our tests on 74 crystals, none a known magnet or with a U, 83 quadrupole couplings lay typically 10% from the measured ones, but small ones can be far off, and in four salts with nearly degenerate d orbitals Fe's Mössbauer splittings were mostly 1.6 to 3 times too large."}, "notes": ["The gradients are for atoms at rest. Vzz is the tensor's principal value of largest size. A coupling is the size of eQVzz/h, for the isotope's tabulated quadrupole moment Q (Stone, IAEA, INDC(NDS)-0833, 2021). A site's number counts its element's sites in the structure's order.", "The gradients are those of the magnetic state, whose order, uneven filling of the orbitals or slight distortion can give a site a gradient or an asymmetry that the structure's symmetry forbids. Where it makes a site's atoms differ, the largest is given. An NQR line leaves out the hyperfine field of that order, which would split it.", "The remaining notes are on the crystal's structure and ground state.", "In our tests on oxides of divalent Mn or Ni, the gap in r²SCAN with a U was mostly too narrow, by up to 1.8 eV.", "r²SCAN+U can choose the wrong magnetic order, or give one to a crystal that really has none."], "values": {"sites": {"Ba": {"Vzz_1e21_V_per_m2": -8.2, "asymmetry": 0.54, "isotope": "137Ba", "quadrupole_coupling_size_MHz": 46.8, "highest_NQR_line_MHz": 24.5}, "Mn": {"Vzz_1e21_V_per_m2": 5.93, "asymmetry": 0.0, "Vzz_axis": "along c", "isotope": "55Mn", "quadrupole_coupling_size_MHz": 47.3, "highest_NQR_line_MHz": 14.2}, "Si": {"Vzz_1e21_V_per_m2": 3.38, "asymmetry": 0.75}, "O1": {"Vzz_1e21_V_per_m2": 7.35, "asymmetry": 0.26, "isotope": "17O", "quadrupole_coupling_size_MHz": 4.55, "highest_NQR_line_MHz": 1.35}, "O2": {"Vzz_1e21_V_per_m2": 3.96, "asymmetry": 0.19, "isotope": "17O", "quadrupole_coupling_size_MHz": 2.45, "highest_NQR_line_MHz": 0.731}, "O3": {"Vzz_1e21_V_per_m2": 4.75, "asymmetry": 0.4, "isotope": "17O", "quadrupole_coupling_size_MHz": 2.94, "highest_NQR_line_MHz": 0.857}}}, "structure": {"cell": {"a": 8.354, "c": 5.385}, "sites": [["Ba", "4e", 0.1655, 0.6655, 0.4902], ["Mn", "2a", 0, 0, 0], ["Si", "4e", 0.3652, 0.8652, 0.047], ["O", "2c", 0, 0.5, 0.86], ["O", "4e", 0.3603, 0.8603, 0.7492], ["O", "8f", 0.0768, 0.2006, 0.8158]], "relaxed_in": "r²SCAN+U (U = 1.7 eV on Mn)", "starting_structure": "a calculated one from the Open Quantum Materials Database"}, "ground_state": {"method": "r²SCAN+U", "program": "dft", "energy_above_hull_meV_per_atom": 0, "magnetic_order": "antiferromagnetic"}, "notes_on_the_results": {"notes": ["By Löwdin's projections, Mn's d orbitals hold 5.23 electrons, and dxy + dx²−y² − (dxz + dyz)/2 − dz² is +0.05, with z along the axis of Vzz. These counts move charge from anions to cations, so they compare only between sites with like neighbours, and to about 0.03 electron. A positive imbalance makes Vzz more positive, but uneven p orbitals, which aren't counted, often outweigh it."]}, "run_times": {"this_property": ["r²SCAN+U single point with electric field gradients (24 atoms, 175 k-points, spin-polarised): 39 s on 16 vCPUs (AMD EPYC).", "r²SCAN+U single point (24 atoms, 175 k-points, spin-polarised): 65 s on 16 vCPUs (AMD EPYC).", "Together these used 28 vCPU-minutes."]}}